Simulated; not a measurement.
{"material": "amorphous Si₇₁H₁₉O₁₀ at 2.207 g/cm³", "family": "covalent amorphous films", "design": {"base": "Si", "second": "H", "second_percent": 19, "third": "O", "third_percent": 10, "fourth": null, "fourth_percent": 0, "packing": 97}, "nominal_atomic_percent": {"H": 19.0, "O": 10.0, "Si": 71.0}, "method": "One cell of this glass, which learned potentials quenched from the melt and DFT then relaxed. One cell's values scatter about the glass's. Springs hindered gas molecules from forming while it was hot, and where there is Si they also hinder any O from bonding to C or H. The density is an input. So fast a quench leaves far more dangling bonds than a real film has, and the composition may really crystallise or unmix. VASP then calculated the cells in r²SCAN+rVV10 at one k-point, without spin. A learned potential proposes how the ions follow a strain or a field, and directions in which it slides are pinned. That can leave one cell's modulus a fifth too high. The moduli are Voigt's averages, an upper bound. Neighbours are counted within 0.4 Å of the sum of their covalent radii but not across four-membered rings, and their means are over the atoms other than hydrogen. The mean bond length averages each kind of bond's median, and leaves out bonds to hydrogen. The formation energy is from the elements' crystals and molecules, with no correction. The electrons' responses are plain r²SCAN's. The spectrum is of independent electrons on a finer mesh, with the empty bands raised by HSE06's shift. The index is at 633 nm, from ε∞ in a finite field, with that spectrum's dispersion.", "check_against_measurements": {"summary": "Against measurements on deposited films, at their measured densities, this method's mean error, and its root-mean-square error in a change, were: Young's modulus 15% high and 31% (9 cases, and 4 with no value); index 31% high and 76% (10 cases, and 7 with no value); dielectric constant κ 4% low and 23% (13 cases, and 1 with no value). Over amorphous materials of all sorts, they were 1% high and 2% for 50 bond lengths, and 1% high and 13% for 53 coordination numbers. The index did no better than predicting no change. No formation energy or thermal conductivity was compared.", "properties": {"Young's modulus": {"bar": "missed, with an error in a change of 31%, against a bar of 22% and 143% for predicting no change", "least_change_taken_as_resolved": "37%"}, "dielectric constant κ": {"bar": "missed, with an error in a change of 23%, against a bar of 15% and 40% for predicting no change", "least_change_taken_as_resolved": "27%"}, "mean bond length": {"bar": "missed, with an error in a change of 2.7% among films, against a bar of 2% and 22% for predicting no change", "least_change_taken_as_resolved": "4%"}, "mean coordination number": {"bar": "missed, with an error in a change of 13% (15% among films), against a bar of 10% and 69% for predicting no change", "least_change_taken_as_resolved": "17%"}}, "failed": {"refractive index": "an error in a change of 76%, against a bar of 3.5% and 18% for predicting no change"}}, "atoms_in_the_cell": {"H": 22, "O": 11, "Si": 81}, "density_g_per_cm3": 2.207, "youngs_modulus_gpa": 93.639, "mean_coordination": 3.783, "mean_bond_length_angstrom": 2.253, "formation_energy_ev_per_atom": -0.191, "pressure_gpa": 1.709, "bulk_modulus_gpa": 60.624, "shear_modulus_gpa": 37.679, "failures": [], "structure_from_the_learned_potential": {"cubic_cell_side_angstrom": 12.3, "positions_angstrom": {"H": [[4.679, 4.458, 10.605], [7.609, 6.395, 1.761], [11.759, 4.035, 0.937], [3.486, 11.659, 2.419], [6.222, 7.307, 10.576], [3.072, 8.992, 0.602], [0.601, 1.667, 2.586], [3.917, 3.094, 11.968], [2.536, 5.369, 11.209], [5.271, 1.357, 12.014], [0.896, 5.786, 0.182], [5.208, 11.361, 11.344], [2.179, 6.789, 1.563], [4.65, 7.616, 0.06], [2.604, 1.354, 0.562], [1.569, 3.079, 11.534], [3.726, 9.793, 3.675], [6.149, 1.637, 9.859], [0.472, 1.138, 0.409], [2.555, 3.364, 6.888], [12.144, 3.771, 3.572], [7.534, 7.808, 12.271]], "O": [[9.637, 3.011, 2.958], [7.229, 4.225, 2.755], [6.187, 4.452, 0.375], [7.63, 2.098, 1.393], [8.862, 7.459, 9.537], [4.646, 3.607, 2.401], [5.393, 6.091, 2.314], [7.606, 3.085, 10.877], [7.876, 5.68, 11.069], [8.832, 4.215, 0.674], [9.918, 5.104, 9.484]], "Si": [[0.978, 10.854, 1.862], [11.786, 0.789, 11.663], [5.654, 9.324, 1.935], [5.821, 3.667, 5.457], [11.531, 5.027, 6.462], [2.451, 5.426, 4.458], [4.1, 9.236, 9.565], [10.995, 10.561, 1.235], [1.545, 12.155, 8.577], [2.692, 8.535, 7.846], [1.224, 9.105, 3.458], [3.233, 0.901, 9.78], [4.025, 3.548, 3.953], [0.004, 11.319, 10.11], [5.015, 7.689, 5.474], [1.756, 2.525, 5.92], [8.713, 2.199, 7.704], [4.106, 11.879, 5.863], [8.658, 7.164, 2.437], [7.663, 5.16, 5.798], [8.403, 3.375, 1.998], [0.567, 4.154, 4.814], [6.026, 9.929, 8.548], [11.693, 8.688, 6.916], [7.477, 10.23, 10.377], [0.409, 1.072, 6.975], [3.173, 6.66, 6.418], [10.021, 10.204, 3.315], [9.818, 9.778, 7.688], [10.801, 8.812, 11.953], [10.968, 7.036, 5.415], [8.751, 12.129, 10.481], [10.875, 1.56, 8.174], [7.608, 4.336, 11.888], [4.668, 9.897, 4.828], [11.438, 8.149, 3.366], [0.612, 5.446, 8.453], [10.37, 11.713, 8.849], [8.719, 7.007, 4.803], [11.783, 5.329, 0.2], [2.43, 10.684, 6.993], [5.228, 1.603, 8.704], [3.602, 11.134, 10.803], [7.839, 0.462, 1.347], [2.188, 10.038, 0.004], [7.146, 9.22, 0.168], [6.523, 7.987, 7.245], [8.681, 2.135, 10.056], [5.906, 12.029, 7.377], [8.099, 9.403, 2.316], [7.985, 0.383, 6.432], [8.192, 9.001, 5.979], [6.932, 10.19, 4.286], [11.018, 2.468, 10.292], [0.738, 10.057, 5.557], [3.096, 5.084, 8.145], [3.1, 1.342, 4.458], [9.788, 12.189, 4.752], [12.074, 12.115, 5.134], [1.147, 0.477, 3.298], [9.506, 3.765, 6.204], [5.846, 4.598, 1.958], [5.143, 3.84, 7.719], [5.826, 0.054, 0.146], [2.529, 7.216, 2.947], [3.715, 5.546, 10.322], [9.821, 12.248, 0.245], [4.84, 7.43, 3.084], [9.359, 8.965, 9.904], [4.791, 7.482, 10.892], [4.925, 11.538, 2.075], [0.675, 7.857, 8.739], [2.772, 2.226, 11.679], [6.866, 5.677, 7.934], [11.396, 4.744, 10.187], [7.048, 1.777, 4.822], [0.516, 9.128, 10.827], [9.302, 2.223, 4.412], [6.718, 0.013, 3.377], [10.706, 7.118, 1.312], [8.511, 5.907, 9.584]]}}, "structure_relaxed_by_dft": {"cubic_cell_side_angstrom": 12.3, "positions_angstrom": {"H": [[4.307, 4.358, 10.821], [7.507, 6.441, 1.861], [11.675, 4.048, 0.915], [3.659, 11.736, 1.964], [6.242, 7.239, 10.581], [2.921, 8.809, 0.496], [0.585, 1.643, 2.531], [4.387, 2.69, 12.029], [2.319, 5.678, 11.153], [5.74, 1.031, 11.535], [0.832, 5.808, 0.227], [4.741, 10.862, 11.625], [2.131, 6.804, 1.574], [4.671, 7.697, 0.048], [2.79, 1.178, 0.661], [2.019, 3.145, 11.762], [3.826, 9.872, 3.491], [6.221, 1.691, 9.774], [0.724, 1.159, 0.243], [2.619, 3.354, 6.829], [12.096, 3.726, 3.612], [7.709, 7.691, 12.202]], "O": [[9.621, 3.135, 3.015], [7.166, 4.265, 2.774], [6.181, 4.487, 0.364], [7.645, 2.139, 1.453], [8.794, 7.551, 9.564], [4.594, 3.623, 2.37], [5.326, 6.102, 2.291], [7.631, 3.078, 10.923], [7.898, 5.673, 11.047], [8.813, 4.271, 0.713], [9.92, 5.225, 9.422]], "Si": [[1.022, 10.804, 1.901], [11.915, 0.853, 11.613], [5.661, 9.229, 1.616], [5.795, 3.67, 5.447], [11.497, 5.026, 6.489], [2.403, 5.442, 4.439], [4.069, 9.148, 9.508], [11.043, 10.621, 1.311], [1.574, 12.149, 8.59], [2.644, 8.496, 7.807], [1.205, 9.081, 3.517], [3.296, 0.784, 9.844], [3.991, 3.563, 3.929], [12.296, 11.322, 10.093], [4.992, 7.735, 5.45], [1.763, 2.528, 5.904], [8.708, 2.187, 7.742], [4.072, 11.867, 5.825], [8.601, 7.157, 2.513], [7.606, 5.199, 5.807], [8.378, 3.444, 2.044], [0.533, 4.152, 4.829], [6.008, 9.996, 8.608], [11.609, 8.718, 6.974], [7.267, 10.515, 10.593], [0.43, 1.076, 6.983], [3.171, 6.637, 6.395], [10.034, 10.213, 3.338], [9.733, 9.853, 7.707], [10.561, 8.898, 12.07], [10.922, 7.05, 5.475], [8.908, 12.16, 10.555], [10.893, 1.625, 8.158], [7.612, 4.357, 11.899], [4.639, 9.92, 4.742], [11.415, 8.147, 3.427], [0.58, 5.467, 8.456], [10.406, 11.765, 8.826], [8.677, 7.05, 4.866], [11.708, 5.371, 0.227], [2.425, 10.678, 7.006], [5.229, 1.58, 8.686], [3.464, 10.943, 10.826], [7.956, 0.522, 1.353], [2.017, 9.879, 12.282], [7.539, 9.134, 0.218], [6.495, 8.038, 7.279], [8.706, 2.144, 10.094], [5.89, 12.029, 7.329], [8.036, 9.408, 2.492], [7.963, 0.423, 6.405], [8.178, 9.046, 6.045], [6.913, 10.178, 4.372], [11.053, 2.524, 10.271], [0.703, 10.051, 5.603], [3.064, 5.108, 8.166], [3.097, 1.342, 4.433], [9.794, 12.231, 4.76], [12.094, 12.129, 5.126], [1.169, 0.474, 3.255], [9.453, 3.79, 6.254], [5.798, 4.62, 1.938], [5.076, 3.826, 7.718], [6.284, 12.109, 12.172], [2.522, 7.24, 2.946], [3.586, 5.575, 10.379], [9.993, 0.085, 0.329], [4.839, 7.492, 3.013], [9.164, 9.088, 9.953], [4.814, 7.444, 10.883], [5.116, 11.487, 1.782], [0.615, 7.878, 8.769], [3.059, 2.083, 11.812], [6.805, 5.709, 7.944], [11.353, 4.81, 10.187], [7.014, 1.779, 4.766], [0.277, 9.105, 10.866], [9.271, 2.272, 4.42], [6.746, 12.257, 3.32], [10.632, 7.137, 1.37], [8.481, 5.976, 9.56]]}}, "run_times": ["melt and quenches on learned NEPs in LAMMPS, and an anneal on PET-MAD-S 1.6, 6 runs (114 to 117 atoms): 5,055 to 6,121 s each on 4 vCPUs (AMD EPYC).", "r²SCAN+rVV10 relaxation in VASP, 6 runs (114 to 117 atoms): 396 to 1,560 s each on 16 vCPUs (AMD EPYC, Intel Xeon).", "r²SCAN response to a field in VASP, 4 runs (114 to 117 atoms): 1,115 to 2,680 s each on 16 vCPUs (AMD EPYC, Intel Xeon).", "r²SCAN+rVV10 force constants in VASP, 4 runs (114 to 117 atoms): 701 to 1,485 s each on 16 vCPUs (AMD EPYC).", "r²SCAN+rVV10 elastic constants in VASP, 6 runs (114 to 117 atoms): 1,158 to 1,615 s each on 16 vCPUs (AMD EPYC).", "HSE06 levels in VASP, 4 runs (114 to 117 atoms): 97 to 164 s each on 16 vCPUs (AMD EPYC).", "r²SCAN optical spectrum in VASP, 4 runs (114 to 117 atoms): 625 to 1,355 s each on 16 vCPUs (AMD EPYC, Intel Xeon).", "r²SCAN response to a field in VASP (again, by damped steps, as the Born charges had missed their sum rule) (114 atoms): 14,431 s on 16 vCPUs (AMD EPYC)."]}